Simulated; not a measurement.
{"step": "Hf(NH)Cl2* → HfCl2* + NH*", "face": "HfN(100)", "about": "Part of a network of reactions for the thermal atomic layer deposition of HfN on itself. The slab was cut from the crystal at rev-vdW-DF2's lattice (a = 4.529 Å), and is 6.9 Å thick, with its lowest 50% of atoms held and Hf and N outermost. In rev-vdW-DF2 it had the lowest surface energy of 6 endings with the film's own formula, of 6 low-index faces that aren't polar, each in its smallest cell. In rev-vdW-DF2's tests of this slab with Cl, CO and an adatom, a finer k-mesh than the energies' moved an energy of adsorption by up to 0.02 eV (1.1%), a wider cell (where the site was the same) by 0.01 eV (0.6%), and more held layers by 0.07 eV (3.0%), where the percentages are of those energies' mean size. Its low work function can bring the program's warning of density in the vacuum, but 7.5 Å more vacuum moved the energies of NH₃, NH₂ and Br by at most 0.001 eV (0.1% of their binding). Vibrations are taken on a rigid slab, so by the reduced mass the stretch of a bond to one of its N, other than H's, can be a quarter or more too low.", "method": "Plane-wave PAW DFT in our DFT code. rev-vdW-DF2 made the structures and vibrations, from starts that learned potentials proposed, and r²SCAN+rVV10, optB88-vdW and RPBE are single points on those structures. optB88-vdW is close kin to rev-vdW-DF2, so their agreement shows little, and RPBE has no dispersion, so it binds large fragments too weakly. A star marks what is adsorbed. Each fragment is alone in its cell on a clean face, where a film that grows is crowded and rough. Energies are electronic, with no zero-point energy unless they say so. The slab is Hf40N40, with its lowest 40 atoms held, in a cell of 1.03 nm² by 25 Å, with a dipole correction. Its k-mesh is 2×2 shifted for structures and 3×3 for energies, which are extrapolated from a Gaussian smearing of 0.2 eV. Each energy had a search for lower electronic states. rev-vdW-DF2's also tested for a magnet, and the other methods have spin only where it found one. Wavenumbers are with the slab held still, so by the reduced mass the stretch of a bond to one of its atoms is too low, by up to about half where that atom is much the lighter. Reactants and products are each at their lowest found, and apart, from runs that aren't among those timed here. Atoms count as bonded within 1.22 times the sum of their covalent radii plus 0.1 Å, and hollows of different stacking aren't told apart.", "search": "The learned potential PET-MAD began 18 scans and 40 guesses with the bonds half made, and refined the lowest, which it also tried at 24 other places. Another learned potential climbed from 32 copies of the lowest tops. DFT tried 2 of the lowest paths, and a lower one may exist. Moves between sites and conformers are taken to be faster than the step. One calculator jumped between all these structures, which is the likely cause of any warning on its trajectory's energy.", "known_errors": ["Against 15 barriers of small molecules on Ru, Rh, Ir and NiAl, derived from measurements (three are those of functionals that match molecular beams, one of them RPBE), the mean absolute error was 0.41 eV (46% of the mean size) in rev-vdW-DF2, 0.50 (55%) in r²SCAN+rVV10, 0.35 (39%) in optB88-vdW and 0.16 (18%) in RPBE. On average rev-vdW-DF2 put the 7 from the gas 0.56 eV (77%) too low, the 5 splittings on the surface 0.29 eV (31%) too low and the 3 recombinations 0.28 eV (22%) too high. In rev-vdW-DF2, 29 differences between them of over 0.2 eV (0.87 on average) were 58% off, and 86% had the right sign. So rev-vdW-DF2 missed our pass mark (0.2 eV and 25%, with differences under 50% off and 85% right in sign). RPBE met it. Trends between faces are barely tested. No measured case had a halogen, a precursor or a large ligand, or was on Mo or a silicide.", "In all 26 whole reactions that were checked against tabulated enthalpies (of metal halides, carbonyls and RuO₄), all four methods put the way from the gaseous precursor to the film too far uphill, by a mean 1.6 to 1.9 eV a molecule (47% to 57% of the mean size). Their spread doesn't show this error, and how it's shared among the steps is unknown.", "A random 162 steps were searched again on PET-MAD alone, about three times as hard and from another seed. In rev-vdW-DF2 its top was over 0.1 eV lower (about 14% of a typical barrier) in 24, and that much higher in 11. Only 10 of the lower ones were converged saddles that lead to the products, and those were at most 0.5 eV lower.", "As a test of the program alone, VASP made r²SCAN+rVV10 single points on the same structures for 1099 steps of smaller fragments without spin. Its barriers differed from our DFT code's by a mean 0.004 eV (0.6% of their mean size), and by at most 0.03."], "outcome": "The top is a saddle that was converged on DFT's forces, with a negative curvature along its mode. DFT relaxations from its two sides gave the structures before and after it. Those could stop at 0.05 eV/Å, so either may be a shelf and no true minimum.", "top_above_the_reactants_eV": {"rev-vdW-DF2": 2.0, "r²SCAN+rVV10": 2.16, "optB88-vdW": 1.94, "RPBE": 2.01, "range": "0.22 eV, 11% of their mean size (0.22 eV without RPBE)"}, "reaction_energy_eV": {"rev-vdW-DF2": 1.42, "r²SCAN+rVV10": 1.47, "optB88-vdW": 1.32, "RPBE": 1.22, "range": "0.25 eV, 18% of their mean size (0.15 eV without RPBE)", "signs": "agree"}, "rates": {"about": "By transition-state theory, at kT/h over the highest in free energy of the top and the two sides, with no tunnelling, diffusion or count of equivalent paths. Where two fragments meet, a constant is per site, and is to be multiplied by both coverages. The adsorbate's atoms vibrate harmonically on a rigid slab, with imaginary modes and those under 50 cm⁻¹ raised to that, which understates the entropy of what is loosely bound.", "°C": [200, 300, 400], "forward": {"rev-vdW-DF2_zero_point_change_to_the_top_eV": -0.03, "rev-vdW-DF2_prefactor_over_the_top_at_300_°C_per_s": "1.1e+13", "log10_rate_constant_per_s": {"rev-vdW-DF2": [-8.0, -4.3, -1.7], "r²SCAN+rVV10": [-9.7, -5.7, -2.8], "optB88-vdW": [-7.3, -3.7, -1.2], "RPBE": [-8.1, -4.3, -1.7], "range": [2.4, 2.0, 1.6], "range_without_RPBE": [2.4, 2.0, 1.6]}}, "backward": {"rev-vdW-DF2_zero_point_change_to_the_top_eV": -0.03, "rev-vdW-DF2_prefactor_over_the_top_at_300_°C_per_s": "4.3e+12", "log10_rate_constant_per_s": {"rev-vdW-DF2": [6.6, 7.7, 8.5], "r²SCAN+rVV10": [5.6, 6.8, 7.7], "optB88-vdW": [6.3, 7.5, 8.3], "RPBE": [4.5, 5.9, 7.0], "range": [2.1, 1.8, 1.5], "range_without_RPBE": [1.0, 0.9, 0.8]}}}, "in_rev-vdW-DF2": {"apart": {"Hf(NH)Cl2*": "Hf to 4 Hf and 1 N; Cl to 1 Hf (×2); N to 1 Hf", "HfCl2*": "Hf to 4 Hf and 1 N; Cl to 1 Hf (×2)", "NH*": "N to 1 Hf"}, "along_the_path": {"before": {"eV_against_the_top_on_the_structures_mesh": -2.0, "parting_Hf1–N4_Å": 1.98, "bonded": "Hf to 4 Hf and 1 N; Cl to 1 Hf (×2); N to 1 Hf"}, "top": {"eV_against_the_top_on_the_structures_mesh": 0.0, "parting_Hf1–N4_Å": 3.42, "bonded": "Hf to 4 Hf and 1 N; Cl to 1 Hf (×2); N to 2 Hf"}, "after": {"eV_against_the_top_on_the_structures_mesh": -0.42, "parting_Hf1–N4_Å": 3.89, "bonded": "Hf to 4 Hf and 1 N; Cl to 1 Hf (×2); N to 2 Hf"}}, "at_the_top": {"bonds_to_the_slab_Å": {"Hf1–N(s)": [2.08], "Hf1–Hf(s)": [3.01, 3.13, 3.16, 3.17], "Cl2–Hf(s)": [2.67], "Cl3–Hf(s)": [2.66], "N4–Hf(s)": [1.95, 2.66]}, "own_bonds_Å": {"Hf1–Cl2": 2.45, "Hf1–Cl3": 2.46, "N4–H5": 1.02}, "bader_charge_e": -1.28, "bader_charges_e": {"Hf1": 1.21, "Cl2": -0.72, "Cl3": -0.72, "N4": -1.38, "H5": 0.34}, "work_function_eV": {"clean": 2.87, "with_it": 3.45}, "d_band_centre_of_the_bonded_atoms_when_clean_eV": 1.44, "largest_move_of_a_slab_atom_Å": 0.42, "wavenumbers_cm-1": "168i 66 70 84 101 154 158 164 171 258 278 290 581 652 3475", "structure_Å": "Hf1 0.00 0.00 2.09; Cl2 2.16 -1.01 2.64; Cl3 -2.13 1.13 2.60; N4 0.74 3.33 1.88; H5 0.53 3.63 2.83; Hf(s) -2.01 1.16 -0.06; Hf(s) 1.10 2.32 0.25; Hf(s) 2.14 -0.86 -0.02; Hf(s) -0.96 -1.96 0.01; N(s) 0.08 0.20 0.02; Hf(s) 0.11 5.14 0.03"}}, "run_times": ["a search for a fragment's poses with the learned potential PET-MAD (85 atoms): 356 s on 16 vCPUs (AMD EPYC).", "a search for a step's saddles with the learned potential PET-MAD (85 atoms): 1,136 s on 16 vCPUs (Intel Xeon).", "rev-vdW-DF2 search for a saddle and its ends in our DFT code, with the learned potential PET-MAD choosing the steps (85 atoms): 1,165 s on 16 vCPUs (AMD EPYC).", "rev-vdW-DF2 relaxation of a slab in our DFT code (80 atoms): 41 s on 16 vCPUs (AMD EPYC).", "rev-vdW-DF2 single point on a slab in our DFT code, with a search for lower electronic states, 3 runs (80 to 85 atoms): 50 to 641 s each on 16 vCPUs (AMD EPYC, Intel Xeon).", "r²SCAN+rVV10 single point on a slab in our DFT code, with a search for lower electronic states, 2 runs (80 to 85 atoms): 185 to 394 s each on 16 vCPUs (AMD EPYC, Intel Xeon).", "optB88-vdW single point on a slab in our DFT code, with a search for lower electronic states, 2 runs (80 to 85 atoms): 68 to 71 s each on 16 vCPUs (AMD EPYC).", "RPBE single point on a slab in our DFT code, with a search for lower electronic states, 2 runs (80 to 85 atoms): 60 to 101 s each on 16 vCPUs (AMD EPYC, Intel Xeon).", "searches for saddles and their ends with a learned potential, and not DFT (85 atoms): 21 s on one shared H100.", "rev-vdW-DF2 force constants of an adsorbate by finite differences in our DFT code (85 atoms): 613 s on 16 vCPUs (AMD EPYC)."]}